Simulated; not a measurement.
{"title": "Dissociative adsorption, on bare α-Al₂O₃(0001): W(NtBu)₂(NMe₂)₂ dissociates at its bond to NMe₂", "sort": "dissociative adsorption", "process": "Steps of this sort occur in chemical vapour and atomic layer deposition. These molecules and this surface are one of many combinations that were calculated for comparison, and need not be a working process.", "equation": "W(NtBu)₂(NMe₂)₂ → W(NtBu)₂(NMe₂)* + NMe₂*", "notation": "A star marks what is bound to the surface. NtBu is tert-butylimido and NMe₂ is dimethylamido.", "surface": "bare α-Al₂O₃(0001)", "molecules": ["W(NtBu)₂(NMe₂)₂, bis(tert-butylimido)bis(dimethylamido)tungsten (BTBMW)"], "series": [{"series": "on several surfaces: W(NtBu)₂(NMe₂)₂ dissociates at its bond to NMe₂", "what_changes": "the surface", "here": "bare α-Al₂O₃(0001)"}], "method": {"slab": "The slab was cut from the bulk crystal, with 4 Al–O₃–Al layers, of which the lowest is held. Its back is bare and relaxed. The cell has r²SCAN+rVV10's own lattice constants. For this record DFT relaxed all but the 35 held atoms of the slab's 140 (Al₅₆O₈₄), in a periodic cell of 12.58 by 12.58 Å at 120° (1.37 nm²) that is 27.5 Å high. Any DFT that went into making the slab beforehand, as for its lattice constants, was done in our DFT code, another plane-wave PAW code.", "dft": "Plane-wave PAW DFT in VASP 6.6.1, with a cutoff of 500 eV, the Γ point alone, Gaussian smearing of 0.01 eV and a dipole correction. Each gas is one molecule in a box, at the same cutoff. The PAW datasets are VASP's Al, C_GW_new, H_GW, N_GW_new, O_GW_new and W_sv_GW, whose projectors are applied in real space on slabs. Structures were converged on r²SCAN+rVV10's own forces, to 0.03 eV/Å unless a doubt says otherwise, by our optimiser, in which a learned potential only chooses the next point. Each energy is then a single point from a fresh start, with its total moment held at a whole number. Where a closed shell on a slab had orbitals that polarise easily, or a narrow gap, a start with opposed moments was tried too, and a triplet if that won, if the gap was narrow or, in r²SCAN+rVV10, if one atom had filled and empty levels close together. A molecule with a small gap was tried at other total moments. Other methods began from r²SCAN+rVV10's moments, and on a slab kept an open shell's total. The lowest state is given, and that search can miss a lower one. The values in HSE06-D3(BJ), rev-vdW-DF2 and RPBE are such single points on r²SCAN+rVV10's structures, and not those methods' own minima or saddles. RPBE has no dispersion term, so can put a state that dispersion binds, as it does a large adsorbed molecule, far too high. Short launches in RPBE start each run, seed its spins, and print the charges of r²SCAN+rVV10's orbitals, which they then hold still. Their energies and forces, of which VASP can warn, aren't used.", "search": "Paths were searched with the potential PET-MAD (PET-MAD-S 1.6, learned from r²SCAN without spin), with D3(BJ) added. From 6 choices of reacting atoms it relaxed 224 poses with the bonds half made, tried to climb from 32 of them to saddles, and drove the bonds from 20 other starts, and found 13 paths, repeats included. The choices were of these sorts: with the molecule's W brought to an O atom bonded to three Al, and its N to an Al atom bonded to three O, across the bond between those; with the molecule's W brought to an O atom bonded to three Al, and its N to an Al atom bonded to three O. A second learned potential made 175 further searches for saddles and relaxed 200 poses of the adsorbed gas. 4 of the lowest paths were then tried in DFT. The record gives one that runs downhill from the gas if there is one, and otherwise the lowest, preferring those without side reactions. Each saddle has a negative curvature in DFT, and was followed down on both sides. A lower path, or another reaction altogether, may exist. Any barrier between the gas and the path's start wasn't searched for in DFT.", "zero_point_terms": "They are harmonic, from the vibrations of 19 atoms at and around the reacting bonds, with all the others held. Each is for r²SCAN+rVV10's own states, and needn't suit a method whose value is between others. None is given for a value whose free molecule isn't wholly among those atoms. DFT's are from central differences of 0.03 Å, which soften the turning of an X–H, so that a free H₂'s or HF's reads up to about 200i cm⁻¹. "}, "known_errors": ["This sort of step missed our check against measurements. Against 2 measured activation energies of water's and methanol's sticking on Si(001), with zero-point terms added, r²SCAN+rVV10 was off by 0.45 eV on average (123% of their mean size), and too low in each. On the same structures the error was 0.27 eV (74%) in HSE06-D3(BJ), 0.33 eV (92%) in rev-vdW-DF2, 0.15 eV (40%) in RPBE. An apparent activation energy of sticking is only a rough measure of the saddle's energy from the gas. No precursor was checked. These checks, and any counts of repeated searches, are from calculations in our DFT code, another code. On our DFT code's structures for 81 cases, VASP's barriers and energies differed from that code's by a mean 0.016 eV in r²SCAN+rVV10 (1.4% of their mean size), by 0.009 eV or less in HSE06-D3(BJ) and RPBE (under 1%), and by 0.031 eV in rev-vdW-DF2 (3%). In the 38 quickest of 64 cases that were repeated whole, r²SCAN+rVV10's values differed by a median 0.013 eV (1%). But three of those searches ended with another path or site, and had values up to fourfold, or 1.5 eV, apart.", "In 97 random steps of this kind, searched with one potential, a second search with twice the tries found a path more than 0.1 eV lower, or one with no barrier, in 16, where barriers averaged 0.9 eV. Three slower ones hadn't ended, and neither search can find a mechanism that wasn't among its routes.", "In our DFT code, a finer k-mesh moved barriers and reaction energies by under 0.01 eV on average (under 1%), and by 0.17 eV at most.", "Energies are electronic ones, extrapolated to no smearing, with no zero-point, thermal or entropy terms and no spin–orbit coupling. They hold for this slab and coverage, and the slab's size wasn't varied for this case."], "reacting_bonds": {"site_and_mechanism": "with the molecule's W brought to an O atom bonded to three Al, and its N to an Al atom bonded to three O, across the bond between those", "bonds_to_form": ["W141–O125", "N180–Al138"], "bonds_to_break": ["W141–N180"], "bonds_free_to_break_or_stay": ["O125–Al138"]}, "outcome": "One saddle was found on the path.", "values": [{"quantity": "barrier", "definition": "The energy of the saddle less that of the path's start.", "eV": {"r²SCAN+rVV10": 0.51, "HSE06-D3(BJ)": 0.49, "rev-vdW-DF2": 0.43, "RPBE": 0.41}, "agreement": "The slab's 3 methods with dispersion span 0.08 eV, or 16% of r²SCAN+rVV10's value.", "zero_point_term_to_add_eV": {"r²SCAN+rVV10": -0.06}}, {"quantity": "saddle's energy from the gas", "definition": "The energy of the saddle less that of the reactants apart. It's negative where the saddle lies below the gas's level.", "eV": {"r²SCAN+rVV10": -3.55, "HSE06-D3(BJ)": -3.6, "rev-vdW-DF2": -3.19, "RPBE": 0.02}, "agreement": "The slab's 3 methods with dispersion agree on the sign, and span 0.41 eV, or 12% of r²SCAN+rVV10's value."}, {"quantity": "reverse barrier", "definition": "The energy of the saddle less that of the path's end.", "eV": {"r²SCAN+rVV10": 0.77, "HSE06-D3(BJ)": 0.81, "rev-vdW-DF2": 0.75, "RPBE": 0.79}, "agreement": "The slab's 3 methods with dispersion span 0.06 eV, or 8% of r²SCAN+rVV10's value.", "zero_point_term_to_add_eV": {"r²SCAN+rVV10": 0.01}}, {"quantity": "adsorption energy", "definition": "The energy of the path's start less that of the reactants apart. It's negative where the gas binds, before it reacts. Only places near the reacting sites were searched.", "eV": {"r²SCAN+rVV10": -4.06, "HSE06-D3(BJ)": -4.09, "rev-vdW-DF2": -3.62, "RPBE": -0.39}, "agreement": "The slab's 3 methods with dispersion agree on the sign, and span 0.47 eV, or 12% of r²SCAN+rVV10's value. RPBE, without dispersion, has the same sign as r²SCAN+rVV10."}, {"quantity": "reaction energy", "definition": "The energy of the path's end less that of the reactants apart. It's negative where the step releases energy. The product is the minimum in which this path ends, and may not be the lowest.", "eV": {"r²SCAN+rVV10": -4.32, "HSE06-D3(BJ)": -4.41, "rev-vdW-DF2": -3.94, "RPBE": -0.77}, "agreement": "The slab's 3 methods with dispersion agree on the sign, and span 0.47 eV, or 11% of r²SCAN+rVV10's value. RPBE, without dispersion, has the same sign as r²SCAN+rVV10."}], "rate_constants": {"about": "log₁₀ of rates in s⁻¹ over one saddle at one site, by harmonic transition-state theory. Each takes its method's energies, and r²SCAN+rVV10's quantum vibrations of the atoms that the zero-point terms cover, with those under 50 cm⁻¹ raised to that. The spread is that of the methods with dispersion. It isn't the whole error, since tunnelling, other paths, anharmonic motion and the other atoms' entropy are left out. None is given where a barrier is too low for the theory, or from a molecule that the method binds by under 3kT. They haven't been checked against measurements, and aren't rates of growth or etching.", "tables": [{"of": "From the path's start over the saddle. The molecule can desorb instead, so this doesn't rank gases by how readily they react.", "rates": [{"celsius": 100, "log10_per_second": {"r²SCAN+rVV10": 7.0, "HSE06-D3(BJ)": 7.2, "rev-vdW-DF2": 8.0, "RPBE": 8.3}, "spread_in_decades": 1.0}, {"celsius": 200, "log10_per_second": {"r²SCAN+rVV10": 8.3, "HSE06-D3(BJ)": 8.5, "rev-vdW-DF2": 9.1, "RPBE": 9.4}, "spread_in_decades": 0.8}, {"celsius": 300, "log10_per_second": {"r²SCAN+rVV10": 9.2, "HSE06-D3(BJ)": 9.3, "rev-vdW-DF2": 9.9, "RPBE": 10.1}, "spread_in_decades": 0.7}, {"celsius": 400, "log10_per_second": {"r²SCAN+rVV10": 9.8, "HSE06-D3(BJ)": 10.0, "rev-vdW-DF2": 10.4, "RPBE": 10.6}, "spread_in_decades": 0.6}]}, {"of": "Backwards from the path's end over the saddle.", "rates": [{"celsius": 100, "log10_per_second": {"r²SCAN+rVV10": 2.1, "HSE06-D3(BJ)": 1.6, "rev-vdW-DF2": 2.4, "RPBE": 1.9}, "spread_in_decades": 0.8}, {"celsius": 200, "log10_per_second": {"r²SCAN+rVV10": 4.4, "HSE06-D3(BJ)": 4.0, "rev-vdW-DF2": 4.6, "RPBE": 4.2}, "spread_in_decades": 0.6}, {"celsius": 300, "log10_per_second": {"r²SCAN+rVV10": 5.9, "HSE06-D3(BJ)": 5.6, "rev-vdW-DF2": 6.0, "RPBE": 5.7}, "spread_in_decades": 0.4}, {"celsius": 400, "log10_per_second": {"r²SCAN+rVV10": 6.9, "HSE06-D3(BJ)": 6.7, "rev-vdW-DF2": 7.1, "RPBE": 6.8}, "spread_in_decades": 0.4}]}]}, "notes": ["A separate search over sites and conformers found no product of this equation alone that lies more than 0.05 eV below this path's.", "HSE06-D3(BJ)'s exact exchange is on VASP's coarser grid (PRECFOCK = Fast). "], "states": {"about": "All of these are r²SCAN+rVV10's, unless a key names another method. An atom's number is its place in the cell, and a bonded neighbour is any atom within about 1.3 times the sum of the covalent radii, which at a saddle can be a mere contact. Energies count from the surface before the step, with any arriving gas far away. An imaginary wavenumber is from DFT's curvature along a direction that the optimiser's model gave, so its size is roughly a lower limit. A slab's gap and edges are those of the whole thin slab at its k-points, surface states and underside included, so they aren't the material's own. Where a molecule has no bound empty level, its LUMO is a state of its box. The dipole is the whole cell's, and is positive where its positive end is on top. Bader's charges are from VASP's smooth valence density, in basins that critic2 found, and in tests lay up to 0.23 e from those of our DFT code (about 6% of Si's, and 10% of H's). ", "in_order": [{"state": "the surface before the step", "is": "a minimum", "lengths_Å": {"O125–Al138": 1.69}, "bonded_neighbours_Å": {"O125": "Al138 1.69, Al111 1.80, Al104 1.89", "Al138": "O129 1.69, O117 1.69, O125 1.69, Al75 3.17"}, "bader_charges_e": {"O125": -1.64, "Al138": 2.45}, "gap_eV": {"r²SCAN+rVV10": 5.36, "HSE06-D3(BJ)": 6.16}, "band_edges_from_the_vacuum_eV": {"r²SCAN+rVV10": {"highest_filled": -6.7, "lowest_empty": -1.34}, "HSE06-D3(BJ)": {"highest_filled": -7.43, "lowest_empty": -1.27}}, "dipole_e_Å": -0.02}, {"state": "the arriving gas", "is": "a molecule of WC₁₂H₃₀N₄", "lengths_Å": {"W141–N180": 1.97}, "bonded_neighbours_Å": {"W141": "N146 1.77, N160 1.77, N171 1.96, N180 1.97", "N180": "C181 1.45, C179 1.45, W141 1.97"}, "bader_charges_e": {"W141": 2.42, "N180": -1.25}, "homo_lumo_gap_eV": {"r²SCAN+rVV10": 4.01, "HSE06-D3(BJ)": 4.63}}, {"state": "the path's start", "is": "a minimum", "energy_eV": -4.06, "lengths_Å": {"W141–O125": 2.72, "N180–Al138": 1.9, "W141–N180": 2.2, "O125–Al138": 1.75}, "bonded_neighbours_Å": {"O125": "Al138 1.75, Al111 1.80, Al104 1.88", "Al138": "O129 1.71, O117 1.72, O125 1.75, N180 1.90", "W141": "N146 1.75, N160 1.88, N171 2.18, N180 2.20, O132 2.40", "N180": "C179 1.47, C181 1.48, Al138 1.90, W141 2.20"}, "bader_charges_e": {"O125": -1.62, "Al138": 2.46, "W141": 2.5, "N180": -1.35, "sum over the atoms from the gas": -0.1}, "gap_eV": {"r²SCAN+rVV10": 3.4, "HSE06-D3(BJ)": 4.42}, "dipole_e_Å": 1.04, "other_bonds_since_the_reactants": "O132–W141, Al134–N171 and Al139–N160 formed"}, {"state": "the saddle", "is": "a saddle", "energy_eV": -3.55, "lengths_Å": {"W141–O125": 2.33, "N180–Al138": 1.82, "W141–N180": 2.94, "O125–Al138": 1.8}, "angles_deg": {"N180–W141–O125": 63, "Al138–O125–W141": 101, "W141–N180–Al138": 81, "O125–Al138–N180": 102}, "bonded_neighbours_Å": {"O125": "Al138 1.80, Al111 1.89, Al104 2.05, W141 2.33", "Al138": "O129 1.71, O117 1.72, O125 1.80, N180 1.82", "W141": "N146 1.74, N160 1.88, N171 2.17, O132 2.32, O125 2.33, O118 2.43", "N180": "C179 1.46, C181 1.46, Al138 1.82"}, "bader_charges_e": {"O125": -1.58, "Al138": 2.46, "W141": 2.48, "N180": -1.39, "sum over the atoms from the gas": -0.16}, "gap_eV": {"r²SCAN+rVV10": 1.85, "HSE06-D3(BJ)": 2.67}, "dipole_e_Å": 0.77, "other_bonds_since_the_reactants": "O118–W141, O132–W141, Al134–N171 and Al139–N160 formed"}, {"state": "the path's end", "is": "a minimum", "energy_eV": -4.32, "lengths_Å": {"W141–O125": 2.01, "N180–Al138": 1.84, "W141–N180": 4.0, "O125–Al138": 1.88}, "bonded_neighbours_Å": {"O125": "Al138 1.88, Al111 2.04, W141 2.01", "Al138": "O129 1.72, O117 1.74, O125 1.88, N180 1.84", "W141": "N146 1.75, N160 1.88, N171 2.21, O125 2.01, O118 2.27, O132 2.28", "N180": "C179 1.44, C181 1.45, Al138 1.84"}, "bader_charges_e": {"O125": -1.46, "Al138": 2.46, "W141": 2.57, "N180": -1.43, "sum over the atoms from the gas": -0.31}, "gap_eV": {"r²SCAN+rVV10": 1.87, "HSE06-D3(BJ)": 2.84}, "dipole_e_Å": 0.5, "other_bonds_since_the_reactants": "O118–W141, O132–W141, Al134–N171 and Al139–N160 formed, and Al104–O125 parted"}]}, "structures": {"about": "Positions in Å of the reacting groups and the atoms that hold them, with the vacuum along +z. The slab is periodic in its plane, so two bonded atoms may be printed a cell apart. The minima and saddles are r²SCAN+rVV10's.", "the path's start": "Al104 10.74 2.09 11.35; Al111 8.09 1.58 11.73; O117 11.43 -1.12 12.55; O118 10.62 3.50 12.61; O125 9.63 1.19 12.58; O129 8.61 -1.55 12.60; O132 12.12 1.48 12.85; Al134 13.43 2.65 13.05; Al138 9.90 -0.48 13.00; Al139 9.04 4.04 13.16; W141 10.89 2.06 14.83; C142 10.35 0.64 18.61; C143 11.48 1.45 17.92; C144 12.76 0.59 18.07; C145 11.68 2.76 18.70; N146 11.16 1.75 16.53; H147 10.30 -0.38 18.24; H148 9.37 1.10 18.50; H149 10.58 0.59 19.68; H150 13.67 1.18 18.00; H151 12.74 0.13 19.06; H152 12.80 -0.20 17.33; H153 10.76 3.34 18.76; H154 12.45 3.37 18.22; H155 12.01 2.52 19.71; C156 9.56 5.19 16.52; C157 8.72 4.01 16.02; C158 8.34 3.10 17.17; C159 7.42 4.55 15.42; N160 9.50 3.32 14.95; H161 10.48 4.83 17.00; H162 9.83 5.85 15.69; H163 8.99 5.77 17.26; H164 7.71 2.27 16.82; H165 9.23 2.69 17.63; H166 7.79 3.66 17.93; H167 7.60 5.35 14.69; H168 6.80 4.99 16.21; H169 6.84 3.76 14.92; C170 12.81 4.44 15.21; N171 12.85 3.01 14.84; C172 13.89 2.36 15.66; H173 13.77 4.91 14.98; H174 12.03 4.95 14.65; H175 12.60 4.54 16.29; H176 14.87 2.75 15.38; H177 13.90 1.28 15.49; H178 13.72 2.56 16.72; C179 11.04 -0.99 15.44; N180 10.13 -0.01 14.82; C181 8.79 -0.08 15.46; H182 12.05 -0.85 15.06; H183 10.73 -2.01 15.15; H184 11.03 -0.91 16.52; H185 8.09 0.55 14.91; H186 8.84 0.24 16.51; H187 8.43 -1.11 15.42", "the saddle": "Al104 10.78 2.08 11.35; Al111 8.12 1.57 11.78; O117 11.41 -1.11 12.56; O118 10.61 3.49 12.61; O125 9.66 1.16 12.80; O129 8.59 -1.57 12.53; O132 12.12 1.51 12.78; Al134 13.44 2.67 13.04; Al138 9.86 -0.60 13.13; Al139 9.03 4.10 13.14; W141 10.80 2.10 14.60; C142 10.17 0.32 18.26; C143 11.33 1.09 17.58; C144 12.52 0.11 17.53; C145 11.65 2.28 18.50; N146 11.00 1.56 16.24; H147 9.96 -0.61 17.76; H148 9.25 0.90 18.33; H149 10.49 0.09 19.28; H150 13.48 0.62 17.53; H151 12.49 -0.54 18.41; H152 12.46 -0.52 16.64; H153 10.75 2.86 18.72; H154 12.39 2.95 18.07; H155 12.05 1.90 19.45; C156 9.66 4.97 16.79; C157 8.74 4.02 16.03; C158 8.19 2.93 16.94; C159 7.55 4.81 15.47; N160 9.51 3.44 14.89; H161 10.51 4.44 17.21; H162 10.03 5.76 16.13; H163 9.11 5.44 17.61; H164 7.52 2.27 16.39; H165 9.00 2.34 17.35; H166 7.63 3.38 17.77; H167 7.88 5.66 14.87; H168 6.96 5.21 16.30; H169 6.90 4.18 14.86; C170 12.76 4.44 15.22; N171 12.75 3.02 14.80; C172 13.76 2.30 15.60; H173 13.74 4.88 15.01; H174 12.01 5.00 14.66; H175 12.54 4.51 16.29; H176 14.75 2.72 15.39; H177 13.78 1.24 15.33; H178 13.57 2.40 16.67; C179 10.44 -1.84 15.47; N180 9.80 -0.64 14.94; C181 8.44 -0.48 15.44; H182 11.41 -1.99 14.99; H183 9.83 -2.73 15.25; H184 10.59 -1.82 16.56; H185 7.94 0.33 14.90; H186 8.39 -0.26 16.51; H187 7.85 -1.39 15.25", "the path's end": "Al104 10.86 2.12 11.22; Al111 8.14 1.52 11.84; O117 11.39 -1.11 12.61; O118 10.56 3.46 12.56; O125 9.61 0.99 13.15; O129 8.58 -1.57 12.49; O132 12.08 1.56 12.66; Al134 13.44 2.67 13.04; Al138 9.86 -0.86 13.40; Al139 9.00 4.14 13.14; W141 10.71 2.13 14.39; C142 9.79 -0.21 17.68; C143 11.01 0.58 17.17; C144 12.19 -0.41 17.11; C145 11.30 1.69 18.20; N146 10.79 1.18 15.86; H147 9.76 -1.18 17.20; H148 8.85 0.30 17.48; H149 9.90 -0.33 18.76; H150 13.16 0.09 17.14; H151 12.13 -1.08 17.97; H152 12.13 -1.01 16.20; H153 10.39 2.22 18.48; H154 12.02 2.42 17.85; H155 11.70 1.22 19.11; C156 9.62 4.72 17.00; C157 8.71 3.96 16.03; C158 8.03 2.78 16.70; C159 7.63 4.92 15.52; N160 9.53 3.51 14.87; H161 10.42 4.08 17.36; H162 10.06 5.59 16.50; H163 9.04 5.07 17.85; H164 7.43 2.23 15.97; H165 8.77 2.10 17.12; H166 7.38 3.13 17.51; H167 8.06 5.81 15.04; H168 7.01 5.26 16.36; H169 6.96 4.43 14.80; C170 12.79 4.29 15.32; N171 12.74 2.91 14.80; C172 13.67 2.07 15.58; H173 13.80 4.70 15.20; H174 12.09 4.92 14.78; H175 12.53 4.30 16.39; H176 14.69 2.46 15.47; H177 13.67 1.04 15.20; H178 13.42 2.06 16.64; C179 10.44 -2.80 15.43; N180 9.65 -1.67 15.03; C181 8.26 -1.88 15.39; H182 11.44 -2.76 14.99; H183 9.98 -3.76 15.10; H184 10.55 -2.89 16.53; H185 7.63 -1.04 15.08; H186 8.12 -2.03 16.47; H187 7.85 -2.79 14.90"}, "run_times": ["search for the step's paths with the learned potential PET-MAD and D3(BJ) (187 atoms): 8,191 s on 16 vCPUs (AMD EPYC).", "first guesses at the step's saddles with the learned potential PET-MAD and D3(BJ) (187 atoms): 1,477 s on 16 vCPUs (AMD EPYC).", "searches for saddles and their ends with a learned potential, and not DFT, 3 runs (187 atoms): 17 to 564 s each on one shared H100.", "turning groups about their bonds, with no energies: 4 s on 4 vCPUs (AMD EPYC).", "relaxations with a learned potential, and not DFT, 2 runs (187 atoms): 77 to 86 s each on one shared H100.", "checks of the proposed structures with the learned potential PET-MAD and D3(BJ), 2 runs (187 atoms): 37 to 614 s each on 8 vCPUs (AMD EPYC, Intel Xeon).", "r²SCAN+rVV10 relaxation in VASP, with the learned potential PET-MAD choosing the steps, 9 runs (140 to 187 atoms): 383 to 1,609 s each on 32 vCPUs (AMD EPYC, Intel Xeon).", "r²SCAN+rVV10 single point in VASP, after a rough start in RPBE, 12 runs (140 to 187 atoms): 332 to 2,145 s each on 32 vCPUs (AMD EPYC, Intel Xeon).", "r²SCAN+rVV10 relaxation of a molecule in VASP, with the learned potential PET-MAD choosing the steps, 3 runs (47 atoms): 1,318 to 4,562 s each on 8 vCPUs (AMD EPYC).", "r²SCAN+rVV10 single point of a molecule in VASP, after a rough start in RPBE (47 atoms): 547 s on 8 vCPUs (AMD EPYC).", "r²SCAN+rVV10 search for saddles and their ends in VASP, with the learned potential PET-MAD choosing the steps (187 atoms): 8,124 s on 32 vCPUs (Intel Xeon).", "search for the lowest product with the learned potential PET-MAD and D3(BJ) (187 atoms): 1,275 s on 16 vCPUs (AMD EPYC).", "rev-vdW-DF2 single point of a molecule in VASP, after a rough start in RPBE (47 atoms): 1,893 s on 8 vCPUs (AMD EPYC).", "RPBE single point of a molecule in VASP, after a rough start in RPBE (47 atoms): 875 s on 8 vCPUs (AMD EPYC).", "HSE06-D3(BJ) single point of a molecule in VASP, after a rough start in RPBE (47 atoms): 369 s on 8 vCPUs (AMD EPYC).", "rev-vdW-DF2 single point in VASP, after a rough start in RPBE, 4 runs (140 to 187 atoms): 230 to 1,299 s each on 16 vCPUs (AMD EPYC, Intel Xeon).", "RPBE single point in VASP, after a rough start in RPBE, 4 runs (140 to 187 atoms): 179 to 679 s each on 16 vCPUs (AMD EPYC, Intel Xeon).", "HSE06-D3(BJ) single point in VASP, after a rough start in RPBE, 4 runs (140 to 187 atoms): 664 to 5,219 s each on 32 vCPUs (AMD EPYC, Intel Xeon).", "r²SCAN+rVV10 force constants by finite differences in VASP, 4 runs (140 to 187 atoms): 5,533 to 17,698 s each on 32 vCPUs (AMD EPYC, Intel Xeon).", "r²SCAN+rVV10 force constants by finite differences in VASP (47 atoms): 13,147 s on 8 vCPUs (AMD EPYC)."]}